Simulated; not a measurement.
{"title": "Selective deposition: MoO₂Cl₂ [dichlorodioxomolybdenum] on a layer of the inhibitor AcOH [acetic acid] on bare cubic TaN(100), distorted", "layer": {"each_molecule_binds_by": "AcOH → C₂H₃O₂* + ½ H₂", "molecules_in_the_full_cell": 8, "molecules_per_nm2": 5.2, "note": "The layer is taken as given here, whether or not it would form and last at a process's temperature."}, "notation": "A star marks what is bound to the surface, and an inhibitor's group is written as its formula in square brackets.", "series": [{"series": "Selective deposition: MoO₂Cl₂ [dichlorodioxomolybdenum] on a layer of AcOH [acetic acid] on each surface", "what_changes": "the surface"}, {"series": "Selective deposition: each precursor on a layer of AcOH [acetic acid] on bare cubic TaN(100), distorted", "what_changes": "the precursor"}, {"series": "Selective deposition: MoO₂Cl₂ [dichlorodioxomolybdenum] on a layer of each inhibitor on bare cubic TaN(100), distorted", "what_changes": "the inhibitor"}], "method": {"slab": "The slab was cut from the bulk crystal, with 3 atomic layers. The lowest is held at the bulk's places. The best arrangements from annealing with the learned potential PET-MAD-S were at most 0.01 eV lower in DFT. Learned potentials proposed the layer's packing. For this record DFT relaxed all but the 32 held atoms of the slab's 152 (Ta₄₈C₁₆H₂₄N₄₈O₁₆), in a periodic cell of 12.41 by 12.41 Å at 90° (1.54 nm²) that is 27.5 Å high. Those atoms and that height are the full layer's.", "dft": "Plane-wave PAW DFT, with a cutoff of 540 eV (around which the plane waves fade out), a 3×3 mesh of k-points centred on Γ, Gaussian smearing of 0.2 eV and a dipole correction. Each gas is one molecule in a box, at the same cutoff. Structures were converged on r²SCAN+rVV10's own forces, to 0.05 eV/Å, or at worst 0.1, unless a doubt says otherwise, by our optimiser, in which a learned potential only chooses the next point. Each energy is then a single point with a search for lower electronic states, magnetic ones included. The values in optB88-vdW and rev-vdW-DF2 are such single points on r²SCAN+rVV10's structures, and not those methods' own minima or saddles.", "search": "The structures were proposed by the potential PET-MAD (PET-MAD-S 1.6, learned from r²SCAN without spin), with D3(BJ) added. It would flatten this face, so its forces on the face's atoms were shifted to vanish at the clean slab's structure in DFT. For binding, the whole precursor was dropped on the layer from up to 32 starts, and the lowest were briefly annealed with the layer. A reaction's own start counts as bound too, unless the potential's way in to it has a hump that would hinder it. A lower start behind such a hump is noted, or listed as a reaction if it binds by over 1.8 eV. Each search's energies count from the lowest, in DFT, of a few forms of the layer alone, among them any lower one that it had itself made. These reactions were searched, unless a note says otherwise: the sort that is fastest on the clean face and up to two others, at the roomiest places that the layer leaves, and the likeliest of a few sorts of attack on the inhibitor. For each, the precursor was lowered into the layer from up to 32 starts, held with its bonds half made, and annealed. The lowest structures were climbed to saddles, or scanned along those bonds. Where the top was low, the precursor was also drawn back out by stages, to look for a higher point on its way in. DFT then converged the best path's top and its products, but didn't follow the path between them. A saddle has a negative curvature in DFT along the reacting bonds, and may have soft unstable motions besides. Where none was reached, the top is a structure that springs held, without the springs' energy, which can lie above or below the true saddle. Where the way in has a top too, the values are for the one whose free energy at 500 K is estimated to be higher, and each rate takes whichever is higher by its own method and temperature. A second learned potential also annealed some of the best structures, and its structure is used where DFT found that clearly lower. A lower pose or path, or another reaction altogether, may exist.", "warnings": "The optimiser's points go through the program's interface for dynamics, which can warn of a trajectory's energy whenever the search jumps to an unrelated structure. A real change of electronic state at a given structure shows against its single point, and is then listed as a doubt.", "states": "All of these are r²SCAN+rVV10's, unless a key names another method. An atom's number is its place in the cell, and a bonded neighbour is any atom within about 1.3 times the sum of the covalent radii, which at a saddle can be a mere contact. Energies count from the surface before the step, with any arriving gas far away. Atoms' moments are Hirshfeld's. The dipole is the whole cell's, and is positive where its positive end is on top. The room above a site is the mean distance to the inhibitors' nearest heavy atom from points 1.5, 3 and 4.5 Å above it, each counted up to 6 Å. Positions are those of the precursor and the atoms that hold it, with the vacuum along +z.", "rates": "Rates are by transition-state theory, from each named method's energies on r²SCAN+rVV10's structures, with a value for each temperature. The spread is the range of the methods' logarithms. rev-vdW-DF2 and optB88-vdW are close kin, so their agreement shows little. Gases are ideal, with their translation, rigid rotation, symmetry number and spin. Vibrations from the clean face are r²SCAN+rVV10's harmonic ones for the same sort of state without the inhibitor, so they leave out any entropy that crowding takes. Estimated vibrations come from a rule of ours, which turns a gas's rigid motions into soft vibrations and is fitted to calculated ones, so their prefactors are only typical ones. On 919 calculated states, most of them outside that fit, it misses the free energy's thermal part by 12% on average (about 13-fold in a rate at 280 °C), and by far more with bulky ligands, so it's shifted to match a like calculated state where there is one. Every site is taken to cover 0.2 nm², to match the calculated one, to ignore its neighbours and to trap each molecule that strikes it while it's empty. Desorption follows from that by detailed balance. “At once” marks a constant over kT/h, about 10¹³ s⁻¹, where this theory fails and no spread is given. A reaction's rate is how fast an unreacted site is converted for good, if that were its only reaction. A product can fall back until its by-product leaves, or until a further step uses it up, which is assumed to take a second. Only the time that a site spends unreacted is counted, so a rate can exceed that step's. The rate includes the wait for a molecule, so it can't exceed the collisions, and methods that all reach that limit may still differ on the barrier. Tunnelling, other conformers and a weakly bound molecule's free gliding are left out, so the spread isn't the whole error. These are single steps on an ideal face, and not rates of growth."}, "known_errors": ["This method's transition states missed our check against measurements: r²SCAN+rVV10 put 18 of 19, mostly of small molecules on silicon and metals, lower against the gas than experiments do, and was off by 0.38 eV on average (76% of their mean size, or 3.7 decades in a rate at 250 °C), and rev-vdW-DF2 by 0.30 eV (59%). A second check judged r²SCAN+rVV10's mean errors by pass marks that we fixed beforehand. Its measurements are mostly of small molecules, and its desorptions mostly of weakly bound ones, near 200 K. The 55 free-energy barriers to desorption from metals were 22% off, mostly too high, which passes, but is no better than guessing one value for all (rev-vdW-DF2 was 30% off, mostly too low, and misses). Without Au and Ag r²SCAN+rVV10's error is 32%, which would miss. The 31 on bare oxides and graphite were 18% off, which passes (rev-vdW-DF2 was 29% off, and misses). The 20 prefactors of desorption were 1.5 decades off, mostly too high, which only just passes, but is no better than guessing one value for all. The 16 free-energy barriers to a first reaction on metals were 26% off, mostly too low, which misses (rev-vdW-DF2 was 26% off, mostly too low, and misses). The 14 free-energy barriers to a layer's decomposition on metals were 51% off, mostly too high, which misses, and is no better than guessing one value for all (rev-vdW-DF2 was 50% off, and misses). The worst was four times too high, in a perfect layer that left its fragments no free site, and 3 more layers gave no value. The 10 chances that a precursor reacts at a collision were 4.2 decades off, too high in 8, which misses, and is no better than guessing one value for all (rev-vdW-DF2 was 4.0 decades off, too high in 8, and misses). About half of those references are our estimates from the dose that saturates a face, whereas the calculation is for its best site. The 12 chances that H₂ or CH₄ reacts at a collision with a metal were 1.6 decades off, too high in 12, which passes (rev-vdW-DF2 was 1.0 decades off, too high in 10, and passes). The 43 full layers' densities were 27% off, which misses. On metals the outcome was right for 42 of 43 molecules that react on heating, and 18 of 27 that leave whole, which misses. Another 5 of its slowest cases hadn't ended. No rate was checked for a precursor of Mo, Ru or Hf, on a native oxide, or for any precursor on a layer.", "The layer is one packing in a small periodic cell, on an ideal slab, and a missing molecule repeats in every cell. A real layer has a range of gaps, and boundaries and dirt, and can spread aside to make room. A co-reactant can also change it, as by hydrolysing a silane's remaining ligands. So these numbers don't say whether a real film grows. No barrier in a layer has been checked against a measurement.", "Forty cases on layers were searched again, from another seed and with twice the effort. In r²SCAN+rVV10, 76 bound states moved by 0.06 eV on average (5% of the binding), and three were lower by 0.2 to 0.9 eV. 126 reactions' tops moved by 0.15 eV (13% of their mean distance from the gas's level): 12 were lower by 0.2 to 1.3 eV, and 14 higher by 0.2 to 1.0. So the fastest rate at 250 °C moved over a hundredfold on 17 of 75 faces. Both searches share their potentials and their rules for sites, and can miss the same path.", "Outside the rates, energies are electronic ones, extrapolated to no smearing, with no zero-point, thermal or entropy terms and no spin–orbit coupling. They hold for this slab and coverage, and the slab's size wasn't varied for this case.", "These are calculated steps on ideal slabs, and no forecast of whether or where a film grows, even where the methods agree. A rule that we built on such steps called 22 of 50 published cases of selective deposition rightly (44%), where always saying “no selectivity” gets 25.", "The TaN(100) slab isn't in its lowest form. The values here count from the slab as it was prepared, unless they say otherwise. We didn't test whether a state has taken a lower form.", "Our TaN(100) has only three planes, which may be too few. "], "doubts": ["Real cubic TaN has vacancies. This perfect, thin slab distorts, which lifts one top N in four and lowers the energy by about 0.17 eV for each top Ta. That pattern is this cell's, not a measured one, and an adsorbate can change it."], "on_the_full_layer": {"the_layer_alone": {"room_above_the_roomiest_site_Å": 2.0, "work_function_eV": 2.17, "dipole_e_Å": 0.97}, "binding": {"doubts": ["Some of these results are doubtful; see the notes after them."], "value": {"quantity": "adsorption energy of the whole precursor, which is negative where it binds", "eV": {"r²SCAN+rVV10": -1.09, "optB88-vdW": -1.03, "rev-vdW-DF2": -0.84}, "agreement": "The slab's 3 methods with dispersion agree on the sign, and span 0.25 eV, or 23% of r²SCAN+rVV10's value."}, "held_by": "the charge that it has traded with the surface, with no bond or hydrogen bond, going by distances", "shortest_distances_Å": {"its Mo to an inhibitor's H": 2.83}, "height_of_its_Mo_above_the_undisturbed_layer's_highest_heavy_atom_Å": 2.0, "bader_charge_of_the_bound_molecule_e": -0.66, "notes_on_the_results": {"doubts": ["The bound precursor is partly or wholly an ion, with no bond to the face or the layer. Such ions repel, so this binding holds only for about one to a cell, and doesn't show that they would fill the sites. No hybrid checked that transfer of charge, which semilocal functionals tend to overstate."]}}, "reactions": [{"sort": "scission of its Mo–Cl bond", "equation": "MoO₂Cl₂ → MoO₂Cl* + Cl*", "outcome": "Its products lie above any top that was found, so it rises to them.", "values": [{"quantity": "reaction energy with all the products on the surface, from the layer and the gas apart", "eV": {"r²SCAN+rVV10": 0.81, "optB88-vdW": 0.94, "rev-vdW-DF2": 1.34}, "agreement": "The slab's 3 methods with dispersion agree on the sign, and span 0.53 eV, or 65% of r²SCAN+rVV10's value."}], "states": [{"state": "the products on the surface", "energy_eV": 0.81, "lengths_Å": {"Mo153–Cl156": 3.78, "Mo153–N90": 2.09, "Cl156–Ta75": 2.54}, "height_of_its_Mo_above_the_undisturbed_layer's_highest_heavy_atom_Å": -0.9, "other_changes_among_the_surface's_own_bonds": "Ta47–N90 parted", "bonded_neighbours_Å": {"Ta75": "O106 2.17, N86 2.18, N91 2.29, N90 2.33, N87 2.36, N59 2.65, Cl156 2.54", "N90": "Mo153 2.09, Ta79 2.22, Ta78 2.24, Ta75 2.33, Ta74 2.42", "Mo153": "O154 1.70, O155 1.70, O127 2.45, N90 2.09, Cl157 2.33", "Cl156": "Ta75 2.54, Ta76 2.62"}, "bader_charges_e": {"Ta75": 2.03, "N90": -1.55, "Mo153": 2.46, "Cl156": -0.58}, "work_function_eV": 3.1, "dipole_e_Å": 0.19}]}, {"sort": "scission of its Mo–O bond", "equation": "MoO₂Cl₂ → MoOCl₂* + O*", "outcome": "Its products didn't keep their bonds as DFT relaxed them."}, {"sort": "an attack at the O that anchors the inhibitor, with a ligand going to the face's Ta", "equation": "[C₂H₃O₂]* + MoO₂Cl₂ → Cl* + [C₂H₃O₂]MoO₂Cl*"}], "rates": {"celsius": [250, 400, 550], "gas_pressure_Pa": 10, "log10_collisions_with_a_site_per_second": [4.2, 4.2, 4.1], "the_whole_molecule": {"vibrations": "estimated", "entropy_of_adsorption_J_per_mol_K_at_400_C_and_1_bar": -163, "desorption": {"log10_prefactor_per_second_at_400_C": 16.4, "arrhenius_activation_energy_eV_at_400_C": {"r²SCAN+rVV10": 0.95, "rev-vdW-DF2": 0.7, "optB88-vdW": 0.89}, "log10_rate_constant_per_second": {"r²SCAN+rVV10": [7.3, 9.3, 10.6], "rev-vdW-DF2": [9.7, 11.2, 12.1], "optB88-vdW": [7.8, 9.8, 11.0], "spread": [2.4, 1.9, 1.5]}}, "log10_share_of_sites_taken_if_it_did_not_react": {"r²SCAN+rVV10": [-3.1, -5.2, -6.5], "rev-vdW-DF2": [-5.5, -7.1, -8.0], "optB88-vdW": [-3.6, -5.6, -6.8], "spread": [2.4, 1.9, 1.5]}}, "reactions": [{"equation": "MoO₂Cl₂ → MoO₂Cl* + Cl*", "note": "Its energy rises all the way to its products, with no transition state. By r²SCAN+rVV10 at 250 °C its product mostly falls back, so its rate rests on the assumed further step, and would be higher if that is quicker.", "vibrations": "from the clean face and estimated", "log10_rate_per_site_per_second_if_it_were_the_only_reaction": {"r²SCAN+rVV10": [-23.8, -21.8, -20.6], "rev-vdW-DF2": [-28.9, -25.8, -23.8], "optB88-vdW": [-25.0, -22.8, -21.4], "spread": [5.1, 4.0, 3.2]}}, {"equation": "[C₂H₃O₂]* + MoO₂Cl₂ → Cl* + [C₂H₃O₂]MoO₂Cl*, where the inhibitor's group is in square brackets", "note": "By r²SCAN+rVV10 at 250 °C its product mostly falls back, so its rate rests on the assumed further step, and would be higher if that is quicker.", "vibrations": "estimated", "over_its_transition_state_from_the_bound_molecule": {"log10_prefactor_per_second_at_400_C": 10.7, "arrhenius_activation_energy_eV_at_400_C": {"r²SCAN+rVV10": 1.04, "rev-vdW-DF2": 1.35, "optB88-vdW": 1.11}, "log10_rate_constant_per_second": {"r²SCAN+rVV10": [0.7, 2.9, 4.4], "rev-vdW-DF2": [-2.3, 0.6, 2.5], "optB88-vdW": [0.1, 2.4, 3.9], "spread": [3.0, 2.3, 1.9]}}, "log10_reverse_rate_constant_per_second": {"r²SCAN+rVV10": [6.6, 8.1, 9.0], "rev-vdW-DF2": [4.3, 6.3, 7.6], "optB88-vdW": [6.1, 7.7, 8.7], "spread": [2.3, 1.8, 1.4]}, "log10_rate_of_first_reaching_its_product_per_site_per_second": {"r²SCAN+rVV10": [-2.3, -2.2, -2.1], "rev-vdW-DF2": [-7.7, -6.4, -5.6], "optB88-vdW": [-3.6, -3.2, -2.9], "spread": [5.4, 4.2, 3.5]}, "log10_rate_per_site_per_second_if_it_were_the_only_reaction": {"r²SCAN+rVV10": [-9.0, -10.3, -11.2], "rev-vdW-DF2": [-12.1, -12.8, -13.1], "optB88-vdW": [-9.7, -10.9, -11.6], "spread": [3.1, 2.5, 1.9]}}]}}, "on_the_layer_with_one_molecule_missing": {"the_layer_alone": {"room_above_the_roomiest_site_Å": 3.3, "moments_muB": {"cell": 0.0}, "work_function_eV": 2.25, "dipole_e_Å": 1.0}, "binding": {"doubts": ["Some of these results are doubtful; see the notes after them."], "value": {"quantity": "adsorption energy of the whole precursor, which is negative where it binds", "eV": {"r²SCAN+rVV10": -4.27, "optB88-vdW": -3.92, "rev-vdW-DF2": -3.59}, "agreement": "The slab's 3 methods with dispersion agree on the sign, and span 0.68 eV, or 16% of r²SCAN+rVV10's value."}, "held_by": "bonding of its O to the face's Ta, bonding of its Cl to the face's Ta, bonding of its Mo to the face's N and bonding of its Mo to an inhibitor's O", "shortest_distances_Å": {"its O to the face's Ta": 1.83}, "height_of_its_Mo_above_the_undisturbed_layer's_highest_heavy_atom_Å": -2.0, "bader_charge_of_the_bound_molecule_e": -1.96, "notes": ["In optB88-vdW the atoms' moments differ much from r²SCAN+rVV10's in the layer alone.", "rev-vdW-DF2's values are less sure, since the program warned of the bound precursor (density in vacuum).", "In rev-vdW-DF2 the atoms' moments differ much from r²SCAN+rVV10's in the layer alone."], "notes_on_the_results": {"doubts": ["The program warned of the electronic state or energy of the bound precursor (density in vacuum)."]}}, "reactions": [{"sort": "scission of its Mo–Cl bond", "equation": "MoO₂Cl₂ → MoO₂Cl* + Cl*", "outcome": "Its products didn't keep their bonds as DFT relaxed them."}, {"sort": "scission of its Mo–O bond", "equation": "MoO₂Cl₂ → MoOCl₂* + O*", "outcome": "Its products didn't keep their bonds as DFT relaxed them."}, {"sort": "an attack at the O that anchors the inhibitor, with a ligand going to the face's Ta", "equation": "[C₂H₃O₂]* + MoO₂Cl₂ → Cl* + [C₂H₃O₂]MoO₂Cl*"}], "note_on_the_rates": "The bound precursor hardly leaves at these temperatures, so its metal is taken up however slowly it then reacts.", "rates": {"celsius": [250, 400, 550], "gas_pressure_Pa": 10, "log10_collisions_with_a_site_per_second": [4.2, 4.2, 4.1], "the_whole_molecule": {"vibrations": "estimated", "entropy_of_adsorption_J_per_mol_K_at_400_C_and_1_bar": -227, "desorption": {"log10_prefactor_per_second_at_400_C": 19.8, "arrhenius_activation_energy_eV_at_400_C": {"r²SCAN+rVV10": 4.2, "rev-vdW-DF2": 3.51, "optB88-vdW": 3.84}, "log10_rate_constant_per_second": {"r²SCAN+rVV10": [-20.7, -11.6, -5.9], "rev-vdW-DF2": [-14.1, -6.5, -1.7], "optB88-vdW": [-17.2, -9.0, -3.7], "spread": [6.6, 5.1, 4.2]}}, "log10_share_of_sites_taken_if_it_did_not_react": {"r²SCAN+rVV10": [0.0, 0.0, 0.0], "rev-vdW-DF2": [0.0, 0.0, 0.0], "optB88-vdW": [0.0, 0.0, 0.0], "spread": [0.0, 0.0, 0.0]}}}, "notes_on_the_results": {"doubts": ["No reaction with lasting products was found, which doesn't show that there is none."]}}, "run_times": ["annealing of the layer with the learned potential PET-MAD and D3(BJ), 2 runs (145 to 152 atoms): 446 to 488 s each on 16 vCPUs (AMD EPYC).", "search for the precursor's poses on the layer with the learned potential PET-MAD and D3(BJ), 2 runs (150 to 157 atoms): 785 to 856 s each on 16 vCPUs (AMD EPYC, Intel Xeon).", "search for the precursor's reaction in the layer with the learned potential PET-MAD and D3(BJ), 6 runs (150 to 157 atoms): 1,932 to 3,581 s each on 16 vCPUs (AMD EPYC, Intel Xeon).", "r²SCAN+rVV10 relaxation of a molecule in the DFT code, with the learned potential PET-MAD choosing the steps (5 atoms): 22 s on 8 vCPUs (AMD EPYC).", "r²SCAN+rVV10 single point of a molecule in the DFT code, with a search for lower electronic states (5 atoms): 33 s on 8 vCPUs (AMD EPYC).", "r²SCAN+rVV10 relaxation, with the learned potential PET-MAD choosing the steps, 8 runs (157 atoms): 553 to 2,020 s each on 32 vCPUs (AMD EPYC).", "anneals by molecular dynamics, and relaxations with a learned potential, and not DFT, 9 runs (150 to 157 atoms): 52 to 182 s each on one shared H100.", "r²SCAN+rVV10 single point, with a search for lower electronic states, 15 runs (145 to 157 atoms): 1,081 to 6,699 s each on 32 vCPUs (AMD EPYC, Intel Xeon).", "r²SCAN+rVV10 relaxation, with the learned potential PET-MAD choosing the steps, 7 runs (145 to 152 atoms): 146 to 4,172 s each on 16 vCPUs (AMD EPYC, Intel Xeon).", "r²SCAN+rVV10 search for a saddle in the DFT code, with the learned potential PET-MAD choosing the steps, 6 runs (150 to 157 atoms): 1,410 to 14,154 s each on 32 vCPUs (AMD EPYC, Intel Xeon).", "rev-vdW-DF2 single point, with a search for lower electronic states, 12 runs (145 to 157 atoms): 434 to 3,545 s each on 32 vCPUs (AMD EPYC, Intel Xeon).", "optB88-vdW single point, with a search for lower electronic states, 12 runs (145 to 157 atoms): 492 to 2,006 s each on 32 vCPUs (AMD EPYC, Intel Xeon).", "rev-vdW-DF2 single point of a molecule in the DFT code, with a search for lower electronic states (5 atoms): 16 s on 8 vCPUs (AMD EPYC).", "optB88-vdW single point of a molecule in the DFT code, with a search for lower electronic states (5 atoms): 15 s on 8 vCPUs (AMD EPYC).", "r²SCAN+rVV10 search for a saddle in the DFT code, with the learned potential PET-MAD choosing the steps, 2 runs (150 atoms): 4,068 to 5,580 s each on 16 vCPUs (AMD EPYC, Intel Xeon).", "r²SCAN+rVV10 held relaxation, with the learned potential PET-MAD choosing the steps (150 atoms): 1,741 s on 16 vCPUs (Intel Xeon)."]}